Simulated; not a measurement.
{"formula": "LaYMg14", "space_group": "P-6m2", "property": "relaxed structure and formation energy", "method": {"name": "r²SCAN", "program": "dft", "known_error": "On alloys and other crystals with few anions or none in our tests, it missed measured formation enthalpies by 0.05 eV per atom and volumes by 1.5% on average. Its competing phases and elements may have used any of our builds. Put on one zero, their energies agreed within 0.13 meV per atom in nine of ten, but about one magnetic run in fifty ended in another state."}, "notes": ["A learned potential took the relaxation's first steps, and DFT finished it. No distortion of lower symmetry was looked for, except any that an order of spins or orbitals brings, so the crystal may be unstable against one.", "The hull is built from a list of measured and predicted phases of these elements, in the same method. Most of those were relaxed by a learned potential and then loosely by DFT, which in a few left the potential's cell as it was.", "In our tests the cohesive energies of 22 transition metals missed by 0.4 eV per atom on average, and a compound carries its elements' errors in proportion.", "The states at the Fermi level are averaged over about 0.1 eV.", "A label such as Mg1 counts that element's sites, in the structure's order.", "The formation energy is relative to double hcp La, hcp Y (ferromagnetic in r²SCAN, unlike the real metal; the moments lower that metal by about 40 meV per Y atom) and hcp Mg.", "The relaxed crystal is itself among the listed phases, one from the Materials Project."], "caution": "Some of these results are doubtful; see the notes after them.", "structure": {"cell": {"a": 6.67, "c": 10.342}, "sites": [["La", "1a", 0, 0, 0], ["Y", "1b", 0, 0, 0.5], ["Mg", "2h", "1/3", "2/3", 0.2459], ["Mg", "3j", 0.5068, 0.4932, 0], ["Mg", "3k", 0.5028, 0.4972, 0.5], ["Mg", "6n", 0.8279, 0.1721, 0.2536]], "relaxed_in": "r²SCAN", "before_relaxation": {"source": "a calculated one from the Alexandria database", "space_group": "P-6m2", "cell": {"a": 6.684, "c": 10.379}, "sites": [["La", "1a", 0, 0, 0], ["Y", "1b", 0, 0, 0.5], ["Mg", "2h", "1/3", "2/3", 0.2459], ["Mg", "3j", 0.5064, 0.4936, 0], ["Mg", "3k", 0.5022, 0.4978, 0.5], ["Mg", "6n", 0.8287, 0.1713, 0.2537]]}}, "values": {"formation_energy_eV_per_atom": 0.018, "energy_above_hull_meV_per_atom": 99, "cohesive_energy_eV_per_atom": 1.98, "band_gap_eV": 0.0, "states_at_fermi_level_per_eV_per_atom": 0.63, "unenhanced_sommerfeld_coefficient_mJ_per_K2_per_mol_of_atoms": 1.49, "density_g_per_cm3": 2.37, "volume_Å3_per_atom": 24.9, "magnetic_order": "none", "dimensions_of_bonding": 3, "is_polar": false, "nearest_neighbours_Å": {"Mg–Mg": 3.17, "Y–Mg": 3.23, "La–Mg": 3.29}, "neighbours": {"La": "12 Mg (6 at 3.29 and 6 at 3.34 Å) [anticuboctahedron]", "Y": "12 Mg (6 at 3.23 and 6 at 3.34 Å) [anticuboctahedron]", "Mg1": "12 Mg (3 at 3.24, 3 at 3.28 and 6 at 3.34 Å) [anticuboctahedron]", "Mg2": "10 Mg at 3.20 to 3.47 Å and 2 La at 3.34 Å [anticuboctahedron]", "Mg3": "10 Mg (4 at 3.17, 4 at 3.28 and 2 at 3.39 Å) and 2 Y at 3.34 Å [anticuboctahedron]", "Mg4": "10 Mg at 3.17 to 3.44 Å, 1 Y at 3.23 Å and 1 La at 3.29 Å [anticuboctahedron]"}, "lowest_mixture_of_other_formulas": [{"formula": "LaMg12", "space_group": "I4/mmm", "share_of_atoms": 0.464, "formation_energy_eV_per_atom": -0.069, "structure_is_from": "the Materials Project"}, {"formula": "Y2Mg7", "space_group": "Cmcm", "share_of_atoms": 0.281, "formation_energy_eV_per_atom": -0.092, "structure_is_by_analogy": true}, {"formula": "La2Mg17", "space_group": "P6_3/mmc", "share_of_atoms": 0.255, "formation_energy_eV_per_atom": -0.093, "structure_is_from": "the Materials Project"}], "energy_above_that_mixture_meV_per_atom": 99}, "notes_on_the_results": {"notes": ["Learned potentials relaxed some other structures of this formula and put them higher, and DFT didn't calculate them, so one may still be lower. The nearest is in space group Amm2, and is estimated to lie about 5 meV per atom higher.", "No moments survive from a start with parallel spins."]}, "run_times": {"relaxation_and_ground_state": ["The learned potential PET-MAD, first guess at the structure, which DFT may not use (16 atoms): 14 s on 4 vCPUs (AMD EPYC).", "r²SCAN single point, 3 runs (16 atoms): from 20 s (108 k-points, light settings) to 60 s (48 k-points, spin-polarised) on 4 vCPUs (Intel Xeon), summing to 2.1 min.", "r²SCAN single point (16 atoms, 700 k-points): 8 s on 16 vCPUs (AMD EPYC).", "r²SCAN relaxation (16 atoms, 144 k-points, 4 steps): 15 s on 16 vCPUs (Intel Xeon).", "r²SCAN single point with band energies (16 atoms, 144 k-points, bands at 74 k-points): 21 s on 16 vCPUs (Intel Xeon).", "Together these used 21 vCPU-minutes."]}}